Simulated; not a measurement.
{"formula": "CuGaSe2", "space_group": "I-42d", "property": "the gap's shift by zero-point motion and by warming, and its slope", "method": {"name": "the gap with temperature, starting from the crystal as relaxed in r²SCAN", "program": "VASP 6.6.1; our DFT code; the learned potential PET-OMAD; the learned potential PET-MAD", "settings": {"functional": "r2SCAN"}, "run_in": "r²SCAN", "in_general": "Second-order perturbation theory (Allen, Heine and Cardona, non-adiabatic) shifts the ground state's band edges by PBEsol's or r²SCAN's harmonic phonons, corrected for long polar waves. Thermal expansion comes from a learned potential, which relaxes the crystal itself, and its effect from the ground state's method. Anharmonicity, spin–orbit coupling and excitons are omitted. PBE's zero-point shifts mostly lie within 25% of measured ones (Miglio and others, 2020), and slopes are usually too gentle. A run that names no functional takes r²SCAN where the tool allows that for the crystal, and otherwise PBEsol. In our tests on 15 crystals, r²SCAN's zero-point shifts were 40% over measured ones at the median. PBEsol's shifts are ABINIT's or Quantum ESPRESSO 7.5's, with our own pseudopotentials. r²SCAN's are VASP's, from displaced supercells. Our scripts join the sums and work out α, the expansion, supercells' force constants and, outside ABINIT, the longest waves."}, "structure": {"cell": {"a": 5.608, "c": 11.097}, "sites": [["Cu", "4a", 0, 0, 0], ["Ga", "4b", 0, 0, 0.5], ["Se", "8d", 0.2464, 0.25, 0.125]], "relaxed_in": "r²SCAN", "starting_structure": "a measured one from the Crystallography Open Database"}, "values": {"zero-point_shift_of_the_gap_with_r²SCAN's_phonons_in_meV": null, "shift_of_the_gap_at_300_K_from_the_static_crystal's_with_r²SCAN's_phonons_in_meV": null, "change_of_the_gap_with_temperature_near_300_K_with_r²SCAN's_phonons_in_meV/K": null, "change_of_the_gap_with_temperature_near_300_K_at_a_fixed_lattice_with_r²SCAN's_phonons_in_meV/K": null, "zero-point_shift_of_the_gap_at_a_fixed_lattice_with_r²SCAN's_phonons_in_meV": null, "shift_of_the_gap_at_300_K_at_a_fixed_lattice_with_r²SCAN's_phonons_in_meV": null, "band_gap_at_300_K_with_r²SCAN's_phonons_in_eV": null, "Fröhlich_coupling_α_of_the_more_strongly_coupled_carrier_with_r²SCAN's_phonons": null}, "notes_on_the_results": {"notes": ["The gap with temperature, by the non-adiabatic theory of Allen, Heine and Cardona in VASP, with r²SCAN's electrons and harmonic phonons in the ground state's own cell: no result. The long polar waves need the crystal's Born charges, which couldn't be had. The response to a field didn't converge with the k-points."]}, "run_times": {"this_calculation": ["Our DFT code, r²SCAN single point, 8 runs (8 atoms, 245 k-points): 10 to 17 s each on 4 vCPUs, summing to 1.8 min.", "Our DFT code, r²SCAN DFPT permittivity and Born charges with their ground state, 2 runs (8 atoms): 7.2 min (245 k-points, 672-point k-mesh for the field's response in a reduced basis) and 8.6 min (864 k-points, 1,728-point k-mesh for the field's response in a reduced basis) on 16 vCPUs (AMD EPYC).", "The learned potential PET-OMAD, relaxation, and quasi-harmonic phonons in supercells (8-atom unit cell): 2.0 min on 4 vCPUs (AMD EPYC).", "Our DFT code, r²SCAN single point with band energies, 7 runs (8 atoms, 147 k-points, bands at 37 k-points): 19 to 53 s each on 4 vCPUs (Intel Xeon), summing to 3.9 min.", "The learned potential PET-MAD, relaxation, and quasi-harmonic phonons in supercells (8-atom unit cell): 2.8 min on 4 vCPUs (AMD EPYC).", "Together these used 4.9 vCPU-hours."]}}